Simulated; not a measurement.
{"material": "amorphous SiO₂/largely crystalline HfO₂ with an oxide layer of 75% Mo and 25% Sc", "family": "dipole layers between amorphous silica and largely crystalline hafnia", "design": {"dopant": "Sc", "codopant": "Mo", "share": 75}, "added_cations_1e14_per_cm2": {"Mo": 5.44, "Sc": 1.81}, "method": "Learned potentials made this structure. NEP89 quenched the two films, and PET-MAD relaxed them, and then, with every mass set to 25 u, melted the middle of the stack at 5000 K, held it at 3200 K for 4.5 ps, cooled it to 1400 K in 9 ps and then to 100 K, and relaxed it. r²SCAN at 500 eV (PAW, Γ point, dipole correction) then relaxed it for up to 12 steps, towards 0.12 eV/Å. Atoms tagged 0 stayed where the potentials put them, and those tagged 2 moved as one body. The undoped stacks' and crystalline oxides' values were calculated beforehand in the DFT code, with the same PAW files. A threshold shift is the vacuum step of a blank, which is the same stack with a layer of HfO₂, less this stack's.", "check_against_measurements": "This method missed its check: for six elements, differences between mean shifts were 0.32 V off, where 0.25 was allowed and predicting no change gives 0.44. That supports a large change's direction, and not its size. The other quantities are unchecked. No measured shift was compared for Mo. Measured with Sc alone, in other stacks: −0.05 V for a whole film of its oxide, with fixed charge taken out (Adachi et al., ECS Transactions 11(4), 157, 2007).", "limits": "There is no silicon channel, gate metal or fixed charge, and the layer was put at the interface by hand. The potentials have no explicit long-range electrostatics. PET-MAD's energies favour large dipoles more than r²SCAN's do, so it probably exaggerates differences between layers. The slab's free faces can set its gap. The melt's height is fixed by an assumed volume for each oxide, which the added thickness mostly repeats.", "note": "This is one small glass. Its step scatters from glass to glass by 0.6 to 1.2 V, depending on the layer, so only the mean of many is a prediction. A state's shares are as the DFT code divides it among the atoms, and another division would give other shares.", "zero_of_the_shifts": "The blank only adds HfO₂ to HfO₂, which should shift nothing, yet its vacuum step lies 0.26 ± 0.05 V from that of the stack with no layer, for an unknown cause. So the zero of these shifts is unsure by about that much, and those from the blank were mostly more negative than the measured ones. This layer's mean shift is negative from the blank and positive from the stack with no layer, so the calculation doesn't show which way it moves a threshold.", "threshold_shift_of_all_cells_V": {"mean": -0.142, "standard_error": 0.07, "cells": 127, "mean_from_the_stack_with_no_layer": 0.121}, "r2SCAN": {"vacuum_step_hafnia_less_silica_eV": -1.314, "slab_gap_eV": 2.371, "highest_filled_state_shares": {"O": 0.93, "Si": 0.0, "Hf": 0.02, "Sc": 0.04, "Mo": 0.01}, "lowest_empty_state_shares": {"O": 0.39, "Si": 0.0, "Hf": 0.03, "Sc": 0.0, "Mo": 0.57}, "threshold_shift_V": -0.346, "largest_force_left_eV_per_angstrom": 0.112, "dopants": {"Mo": {"effective_coordination_number": 4.18, "oxygen_bond_angstrom": 1.793, "share_of_its_oxygens_on_Si": 0.0, "share_of_its_oxygens_on_Hf": 0.62}, "Sc": {"effective_coordination_number": 4.08, "oxygen_bond_angstrom": 2.027, "share_of_its_oxygens_on_Si": 0.0, "share_of_its_oxygens_on_Hf": 0.5}}, "Si_O_Si_bridges": 48, "oxygens_on_one_Si": 0, "O_O_bonds": 0}, "structure_from_the_learned_potentials": {"cell_angstrom": [10.5, 10.5, 30.0], "elements": "O O O O O O Si O O O O Si O Si O O O O O O Si Si O O O Si O O Si Si O O Si O O O Si Si O O O Si O Si O Si O O O O O Si Si Si O O Si Si O Si O Si O Si O O O Si O O O Si O Hf Hf O O Hf O Hf Hf O O Hf O O Hf O O O O O Hf Hf Hf O O O O O O Hf O Hf O O O Hf O Hf O Hf Hf Hf O O Hf O O O O O O Hf O O O O O O O O Hf O O O Hf Hf O O Hf Hf O O O O O O O O Sc O O Mo O O Mo O O Mo Mo O O O O O O Mo O Mo O Sc O", "tags": "01110010100100101010101110010100001011001011010001100111001001001101110112221122112222222111111122212222122211122111112121111222112112212122211111111111111111111111111111111", "positions_angstrom": [[5.513, 0.102, 5.385], [9.759, 0.665, 9.734], [0.079, 6.431, 12.072], [6.314, 7.054, 10.104], [1.048, 9.253, 6.148], [4.401, 6.578, 8.273], [4.325, 3.536, 9.485], [0.268, 1.223, 5.344], [5.757, 1.005, 12.359], [9.171, 1.807, 7.33], [7.974, 6.078, 5.216], [4.518, 2.023, 12.056], [6.774, 4.021, 6.194], [9.333, 6.546, 7.957], [8.214, 0.232, 11.826], [2.059, 8.61, 8.462], [9.752, 8.798, 10.991], [5.366, 3.629, 8.275], [9.402, 6.616, 9.59], [2.837, 3.448, 8.835], [5.155, 7.669, 9.178], [8.251, 4.642, 5.994], [4.473, 4.839, 10.444], [8.093, 6.932, 11.972], [4.594, 3.547, 12.688], [6.03, 10.327, 8.399], [4.247, 4.987, 6.231], [6.405, 0.084, 9.942], [10.263, 1.562, 8.482], [2.548, 8.75, 9.982], [8.074, 7.434, 7.402], [4.642, 2.486, 5.976], [9.298, 1.867, 5.71], [9.106, 3.44, 5.272], [0.404, 0.439, 12.124], [2.879, 0.58, 5.884], [6.644, 10.4, 11.554], [1.603, 6.113, 11.448], [4.71, 0.629, 7.858], [7.489, 8.835, 5.289], [3.153, 1.224, 12.513], [4.408, 0.924, 6.268], [1.863, 7.56, 10.809], [1.867, 0.921, 11.557], [7.22, 0.104, 7.345], [4.389, 5.058, 12.056], [5.75, 8.758, 8.162], [9.016, 5.047, 7.383], [2.831, 7.26, 6.328], [1.624, 2.38, 10.909], [2.257, 10.234, 10.519], [1.318, 0.357, 6.264], [1.547, 7.996, 7.054], [1.492, 3.484, 9.746], [2.877, 5.642, 12.342], [1.325, 4.968, 10.346], [7.268, 7.373, 5.969], [4.265, 6.544, 6.651], [6.297, 8.864, 12.015], [5.257, 3.793, 6.663], [1.049, 0.831, 7.801], [6.511, 7.272, 11.704], [5.643, 7.14, 6.009], [7.098, 10.354, 5.733], [4.544, 2.244, 10.438], [4.129, 8.471, 10.133], [0.276, 7.023, 7.337], [9.663, 10.414, 11.183], [5.51, 6.2, 12.447], [0.185, 3.065, 8.922], [8.124, 0.929, 5.072], [9.45, 7.209, 11.104], [3.758, 4.454, 19.609], [0.367, 1.942, 24.498], [0.367, 7.196, 24.496], [5.62, 3.095, 24.919], [6.278, 0.452, 18.816], [5.69, 3.626, 19.69], [9.121, 8.346, 24.921], [9.118, 9.781, 23.392], [1.206, 1.548, 17.3], [2.397, 2.018, 20.851], [2.112, 8.344, 24.922], [7.367, 7.198, 24.501], [7.367, 0.692, 22.911], [3.866, 0.692, 22.909], [2.117, 4.53, 23.399], [5.618, 8.346, 24.928], [9.118, 5.904, 24.869], [2.152, 4.75, 21.358], [3.643, 0.845, 16.951], [2.1, 9.933, 21.181], [7.151, 0.824, 20.696], [2.192, 8.629, 19.189], [9.215, 3.841, 19.164], [9.055, 0.116, 20.939], [7.371, 3.418, 23.104], [3.867, 5.943, 22.914], [0.37, 5.935, 22.916], [9.067, 4.769, 21.216], [0.369, 3.409, 23.107], [3.867, 7.194, 24.5], [5.614, 0.654, 24.866], [2.116, 9.779, 23.391], [0.153, 2.626, 20.213], [0.367, 8.659, 23.098], [2.12, 5.902, 24.87], [5.619, 4.535, 23.395], [8.156, 4.111, 17.204], [3.935, 0.525, 20.845], [2.059, 7.256, 20.832], [5.617, 9.783, 23.397], [9.121, 4.533, 23.398], [7.482, 6.33, 20.761], [5.706, 4.78, 21.338], [5.936, 6.122, 16.604], [0.082, 6.424, 20.752], [5.668, 10.027, 21.305], [2.115, 3.091, 24.927], [7.635, 2.7, 19.854], [3.868, 3.417, 23.11], [6.542, 5.347, 18.996], [5.585, 7.192, 20.584], [3.815, 6.183, 20.8], [1.146, 3.186, 15.858], [9.116, 0.652, 24.865], [3.868, 8.666, 23.112], [0.367, 0.685, 22.913], [5.302, 1.998, 20.788], [0.27, 7.939, 19.204], [7.366, 5.944, 22.917], [2.053, 5.588, 17.331], [9.176, 7.717, 17.991], [9.118, 3.094, 24.924], [5.615, 5.904, 24.869], [3.817, 10.015, 19.117], [7.368, 1.948, 24.494], [0.47, 0.723, 20.718], [7.366, 8.666, 23.11], [2.116, 0.649, 24.863], [3.866, 1.944, 24.495], [5.639, 7.162, 18.379], [2.411, 2.859, 18.294], [1.065, 0.391, 15.687], [9.02, 7.48, 21.288], [5.112, 8.796, 17.134], [6.326, 0.484, 16.149], [8.864, 1.406, 15.122], [0.446, 8.394, 14.453], [1.064, 0.186, 18.844], [10.029, 6.431, 14.485], [5.514, 3.207, 17.643], [1.946, 8.57, 17.099], [1.981, 3.575, 19.887], [3.128, 9.203, 14.535], [3.914, 4.464, 15.608], [6.418, 4.372, 16.591], [9.39, 4.633, 14.445], [10.012, 2.49, 17.722], [1.682, 9.192, 15.412], [8.051, 10.448, 15.704], [0.677, 4.768, 19.35], [6.607, 3.761, 15.034], [9.383, 6.885, 16.297], [1.47, 5.828, 14.654], [8.883, 9.68, 17.091], [9.052, 5.961, 19.136], [2.227, 4.751, 15.866], [7.379, 7.964, 18.857], [5.068, 0.016, 17.511], [7.966, 9.302, 14.467], [9.468, 3.286, 15.723], [3.684, 7.23, 18.938]]}, "structure_after_r2SCAN": {"cell_angstrom": [10.5, 10.5, 30.0], "elements": "O O O O O O Si O O O O Si O Si O O O O O O Si Si O O O Si O O Si Si O O Si O O O Si Si O O O Si O Si O Si O O O O O Si Si Si O O Si Si O Si O Si O Si O O O Si O O O Si O Hf Hf O O Hf O Hf Hf O O Hf O O Hf O O O O O Hf Hf Hf O O O O O O Hf O Hf O O O Hf O Hf O Hf Hf Hf O O Hf O O O O O O Hf O O O O O O O O Hf O O O Hf Hf O O Hf Hf O O O O O O O O Sc O O Mo O O Mo O O Mo Mo O O O O O O Mo O Mo O Sc O", "tags": "01110010100100101010101110010100001011001011010001100111001001001101110112221122112222222111111122212222122211122111112121111222112112212122211111111111111111111111111111111", "positions_angstrom": [[5.513, 0.102, 5.385], [9.751, 0.666, 9.73], [0.038, 6.395, 12.025], [6.316, 7.046, 10.094], [1.048, 9.253, 6.148], [4.401, 6.578, 8.273], [4.323, 3.539, 9.484], [0.268, 1.223, 5.344], [5.756, 1.014, 12.354], [9.171, 1.807, 7.33], [7.974, 6.078, 5.216], [4.51, 2.028, 12.053], [6.774, 4.021, 6.194], [9.333, 6.546, 7.957], [8.209, 0.22, 11.831], [2.059, 8.61, 8.462], [9.737, 8.798, 10.966], [5.366, 3.629, 8.275], [9.374, 6.611, 9.584], [2.837, 3.448, 8.835], [5.153, 7.669, 9.176], [8.251, 4.642, 5.994], [4.454, 4.848, 10.438], [8.079, 6.949, 11.983], [4.565, 3.556, 12.671], [6.03, 10.327, 8.399], [4.247, 4.987, 6.231], [6.41, 0.102, 9.934], [10.263, 1.562, 8.482], [2.542, 8.746, 9.985], [8.074, 7.434, 7.402], [4.642, 2.486, 5.976], [9.298, 1.867, 5.71], [9.106, 3.44, 5.272], [0.402, 0.428, 12.113], [2.879, 0.58, 5.884], [6.638, 10.41, 11.542], [1.581, 6.114, 11.445], [4.71, 0.629, 7.858], [7.489, 8.835, 5.289], [3.148, 1.224, 12.51], [4.408, 0.924, 6.268], [1.839, 7.571, 10.822], [1.866, 0.919, 11.551], [7.22, 0.104, 7.345], [4.366, 5.066, 12.047], [5.75, 8.758, 8.162], [9.016, 5.047, 7.383], [2.831, 7.26, 6.328], [1.622, 2.381, 10.91], [2.26, 10.237, 10.51], [1.318, 0.357, 6.264], [1.547, 7.996, 7.054], [1.492, 3.483, 9.744], [2.858, 5.654, 12.346], [1.336, 4.971, 10.333], [7.268, 7.373, 5.969], [4.265, 6.544, 6.651], [6.261, 8.874, 11.971], [5.257, 3.793, 6.663], [1.049, 0.831, 7.801], [6.491, 7.281, 11.693], [5.643, 7.14, 6.009], [7.098, 10.354, 5.733], [4.542, 2.247, 10.436], [4.121, 8.454, 10.137], [0.276, 7.023, 7.337], [9.656, 10.412, 11.176], [5.492, 6.211, 12.437], [0.185, 3.065, 8.921], [8.124, 0.929, 5.072], [9.434, 7.215, 11.089], [3.156, 4.311, 19.518], [-0.248, 1.82, 24.372], [-0.247, 7.075, 24.37], [5.005, 2.973, 24.793], [5.694, 0.268, 18.696], [5.08, 3.483, 19.561], [8.506, 8.224, 24.794], [8.503, 9.66, 23.266], [0.676, 1.408, 17.184], [1.748, 1.872, 20.772], [1.497, 8.222, 24.796], [6.752, 7.076, 24.375], [6.752, 0.57, 22.785], [3.252, 0.57, 22.783], [1.502, 4.409, 23.273], [5.003, 8.224, 24.802], [8.503, 5.782, 24.743], [1.524, 4.618, 21.225], [3.086, 0.707, 16.804], [1.495, 9.789, 21.057], [6.546, 0.683, 20.566], [1.614, 8.481, 19.076], [8.618, 3.694, 19.035], [8.444, -0.023, 20.827], [6.756, 3.297, 22.978], [3.252, 5.822, 22.788], [-0.244, 5.813, 22.79], [8.465, 4.63, 21.084], [-0.246, 3.287, 22.981], [3.252, 7.072, 24.374], [5.0, 0.532, 24.74], [1.501, 9.657, 23.265], [-0.468, 2.492, 20.123], [-0.248, 8.537, 22.972], [1.505, 5.78, 24.744], [5.004, 4.413, 23.269], [7.605, 3.988, 17.092], [3.326, 0.378, 20.717], [1.476, 7.115, 20.708], [5.002, 9.661, 23.271], [8.506, 4.411, 23.272], [6.898, 6.183, 20.632], [5.102, 4.652, 21.209], [5.378, 5.944, 16.442], [-0.501, 6.274, 20.615], [5.049, 9.899, 21.185], [1.5, 2.969, 24.801], [7.031, 2.551, 19.739], [3.253, 3.295, 22.984], [5.945, 5.183, 18.849], [5.026, 7.058, 20.428], [3.245, 6.049, 20.665], [0.662, 3.029, 15.744], [8.501, 0.53, 24.738], [3.253, 8.544, 22.985], [-0.248, 0.563, 22.787], [4.67, 1.854, 20.632], [-0.305, 7.779, 19.073], [6.751, 5.823, 22.79], [1.671, 5.371, 17.199], [8.643, 7.535, 17.824], [8.503, 2.972, 24.798], [5.001, 5.782, 24.743], [3.217, 9.898, 18.98], [6.753, 1.826, 24.368], [-0.138, 0.584, 20.591], [6.752, 8.544, 22.984], [1.501, 0.528, 24.737], [3.251, 1.822, 24.369], [5.068, 6.996, 18.213], [1.864, 2.687, 18.23], [0.535, 0.231, 15.577], [8.434, 7.332, 21.148], [4.488, 8.642, 17.005], [5.808, 0.271, 16.025], [8.357, 1.27, 15.066], [0.039, 8.239, 14.284], [0.475, 0.058, 18.727], [9.662, 6.28, 14.331], [4.979, 3.0, 17.529], [1.397, 8.406, 16.982], [1.362, 3.417, 19.794], [2.695, 9.114, 14.494], [3.499, 4.177, 15.493], [5.853, 4.191, 16.475], [8.994, 4.498, 14.297], [9.484, 2.372, 17.59], [1.209, 9.06, 15.303], [7.554, 10.297, 15.619], [0.084, 4.605, 19.184], [6.163, 3.555, 14.943], [8.988, 6.725, 16.144], [1.117, 5.645, 14.523], [8.386, 9.538, 17.008], [8.466, 5.811, 19.006], [1.812, 4.533, 15.735], [6.806, 7.79, 18.615], [4.501, -0.141, 17.369], [7.548, 9.149, 14.383], [8.939, 3.178, 15.606], [3.117, 7.102, 18.828]]}, "run_times": ["melt and quench of 2 cells with the learned potential PET-MAD, 64 runs (173 atoms): 3,276 to 6,754 s each on 4 vCPUs (AMD EPYC).", "r²SCAN relaxation, 128 runs (173 atoms): 110 to 1,056 s each on 16 vCPUs (AMD EPYC, Intel Xeon).", "HSE06 single point, 4 runs (173 atoms): 512 to 878 s each on 16 vCPUs (AMD EPYC, Intel Xeon)."]}